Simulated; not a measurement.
{"formula": "Mn5Si", "space_group": "Cmmm", "property": "surface energy and work function", "of": {"face": "(1 1 0)", "terminations": ["Mn, with Mn at 0.58 Å, Mn at 1.21 Å and Si at 1.76 Å beneath it as cut", "Mn, with Mn at 0.62 Å and Si at 1.24 Å beneath it as cut"]}, "method": {"name": "r²SCAN on a slab", "program": "dft", "known_error": "In our r²SCAN tests on four faces of Fe and Ni, work functions were 0.25 to 1.0 eV too low, and Fe's mean surface energy matched measurement; other magnets' are untested."}, "notes": ["The slab was started in the crystal's magnetic order, and no other was tried at the face.", "The surface stress is rough: in our test on one face of a metal, it went from 0.8 to 1.9 N/m with the mesh and the thickness.", "The moments are sizes, for each element's outermost atoms, however deep those lie. Each is within a sphere whose radius is about 0.4 of its atom's shortest bond, so a change in that bond at the face changes the value by that alone.", "The cut breaks 45.6 Mn–Mn (2.58 to 2.71 Å) and 18.3 Mn–Si (2.55 to 2.71 Å) bonds per nm², for the two new faces together.", "The slab's two sides differ, so its energy and stress are their means, and any pair of numbers is in the order of the terminations.", "The slab is bare and stoichiometric. A learned potential (PET-OMat) chose its cut and starting positions, from which r²SCAN relaxed it, with its middle held. A reconstruction may have been missed, and no other thickness was tried.", "The remaining notes are on the crystal's structure and ground state.", "r²SCAN can give a metal moments that are too large, or that the real one lacks, and can choose the wrong order.", "r²SCAN's large moments on Mn made several metals' volumes over 5% too large in our tests."], "caution": "The crystal's structure or ground state is in some doubt; see the notes after the results.", "values": {"mean_surface_energy_J_per_m2": 1.94, "work_function_eV": [3.82, 3.65], "mean_tensile_surface_stress_averaged_over_directions_N_per_m": 0.8, "outer_atoms_move_out_from_slab_middle_A": [{"Mn": 0.01}, {"Mn": 0.07}], "moment_within_spheres_of_topmost_atoms_μB": [{"Mn": 3.98}, {"Mn": 4.2}], "their_moment_within_spheres_in_the_crystal_μB": [{"Mn": 3.09}, {"Mn": 3.12}]}, "structure": {"cell": {"a": 3.837, "b": 10.786, "c": 3.827}, "sites": [["Mn", "2a", 0, 0, 0], ["Mn", "4i", 0, 0.3375, 0], ["Mn", "4j", 0, 0.1643, 0.5], ["Si", "2c", 0.5, 0, 0.5]], "relaxed_in": "r²SCAN", "starting_structure": "a guess, made by putting other elements into a known structure and scaling its cell", "slab": {"atoms": 18, "thickness_A": 10.8, "surface_cell": {"a": 3.83, "b": 5.72, "gamma": 90.0}}}, "ground_state": {"method": "r²SCAN", "program": "dft", "energy_above_hull_meV_per_atom": 44, "magnetic_order": "ferrimagnetic", "kind_of_order_is_decided_in_this_method": false}, "notes_on_the_results": {"notes": ["Another cut of this face gives 1.92 J/m², as the mean of its two sides.", "The remaining notes are on the crystal's structure and ground state.", "The magnetic order is undecided, since most of the net moment is that of Mn spins, alone or in chains or layers, on which the other spins' couplings largely cancel, and no order was obtained that differs only in that these alternate.", "A non-collinear magnetic order, of which none was calculated, is likely to be lower.", "In its magnetic order, a distortion shifts atoms by up to 0.09 Å, which is averaged out in the structure that is given."]}, "run_times": {"this_property": ["The learned potential PET-OMat, first guess at the structure, which DFT may not use (6 atoms): 7 s on 4 vCPUs (AMD EPYC).", "The learned potential PET-OMat, screening and relaxations of candidate slabs, 3 runs (at most 96 atoms): from 53 s (1 face) to 3.4 min (13 faces) on 16 vCPUs (AMD EPYC), summing to 5.2 min.", "r²SCAN relaxation in a fixed cell, 5 runs (spin-polarised, cell with vacuum): from 1.8 min (18 atoms, 70 k-points, 7 steps) to 7.4 min (36 atoms, 40 k-points, 6 steps) on 16 vCPUs (Intel Xeon), summing to 19 min.", "r²SCAN single point, 9 runs (spin-polarised): from 41 s (6 atoms, 2,700 k-points) to 3.2 min (36 atoms, 75 k-points, cell with vacuum) on 16 vCPUs, summing to 15 min.", "Together these used 10 vCPU-hours.", "These runs were for 5 cuts of its faces together."]}}